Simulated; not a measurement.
{"formula": "Mg4W2O9", "space_group": "C2/c", "property": "orbital make-up of the electronic states", "method": {"name": "r²SCAN+U (U = 3 eV on W), with Löwdin's projections of the states", "program": "our DFT code", "known_error": "In our tests on eleven compounds of Cr to Ni, VASP's U, which acts on other orbitals than our DFT code's, gave the d states 1 to 9 points more of the valence edge, in one made the lowest empty state another band's, and moved the d states' centre up by up to 0.4 eV and the anion's p down by up to 0.6 in the five where those were compared, while another choice of orbitals often changes a share by 10 to 60% of itself."}, "notes": ["Our DFT code projects the states on free atoms' orbitals, made orthogonal by Löwdin's method, and our own script averages over energy, so counts and shares are approximate.", "A shell's centre is the mean energy of the middle 80% of its filled states, over all its element's atoms, and its marks are the means around their 10% and 90% points. Its count includes its share of the bonds, so a formally empty shell has one too.", "What a shell has below the lowest energy that is counted, as in the 2s bands of N, O and F, is left out, so its count can be short.", "Energies are from the valence-band top, and states are counted down to −12 eV. A shell may have gaps between its marks, so its centre is a mean and needn't be a level. Weight in a distant band can pull a mark far out, and the centre too.", "The U lowers the filled states of the shell that it acts on and raises the empty ones, so these figures depend on its size.", "The shares of the highest filled and the lowest empty state are means over any states that are degenerate with them. Those within 0.3 eV can differ, since a flatter band nearby can outweigh that state.", "The rest of the states lies in shells that aren't named, such as most elements' outer s, or in no orbital, as between the atoms. Most metals' empty p shells aren't projected on, so their neighbours' counts and shares take in part of that weight.", "These states are calculated without spin–orbit coupling, which would split W 5d.", "The remaining notes are on the crystal's structure and ground state.", "The gap in r²SCAN+U may be too narrow, but a U on Mo or W can also open a gap in a crystal that is really a metal.", "The magnetic orders were compared without spin–orbit coupling, which is strong on W, and can change which is lowest.", "r²SCAN+U can choose the wrong magnetic order, or give one to a crystal that really has none.", "A U can give moments to a compound with one d electron that really has none, as it does the metal SrVO₃, and VO₂, whose ions really pair."], "caution": "The crystal's structure or ground state is in some doubt; see the notes after the results.", "structure": {"cell": {"a": 8.996, "b": 5.123, "c": 13.932, "beta": 90.87}, "sites": [["Mg", "8f", 0.1694, 0.0043, 0.3109], ["Mg", "8f", 0.1724, 0.0027, 0.5177], ["W", "8f", 0.0031, 0.493, 0.6444], ["O", "4e", 0, 0.2174, 0.25], ["O", "8f", 0.0119, 0.1749, 0.9137], ["O", "8f", 0.1481, 0.3564, 0.751], ["O", "8f", 0.1549, 0.301, 0.4165], ["O", "8f", 0.1741, 0.3466, 0.0857]], "relaxed_in": "r²SCAN+U (U = 3 eV on W)", "starting_structure": "a calculated one from the Alexandria database"}, "values": {"filled_shells": {"W 5d": {"electrons_per_atom": 3.2, "centre_eV": -5.5, "lower_mark_eV": -7.5, "upper_mark_eV": -0.5}, "O 2p": {"electrons_per_atom": 5.2, "centre_eV": -4.65, "lower_mark_eV": -7.0, "upper_mark_eV": -3.0}}, "shares_within_0.3_eV_of_the_valence_band_top_percent": {"W 5d": 51, "O 2p": 44, "the rest": 5}, "shares_within_0.3_eV_of_the_conduction_band_bottom_percent": {"W 5d": 72, "O 2p": 23, "the rest": 5}, "shares_of_the_highest_filled_state_percent": {"O 2p": 48, "W 5d": 47, "the rest": 5}, "shares_of_the_lowest_empty_state_percent": {"W 5d": 75, "O 2p": 19, "the rest": 6}, "other_spins_edge_below_the_valence_band_top_eV": 2.67, "other_spins_edge_above_the_conduction_band_bottom_eV": 0.4, "top_and_bottom_have_opposite_spins": false}, "ground_state": {"method": "r²SCAN+U", "program": "our DFT code", "energy_above_hull_meV_per_atom": 64, "magnetic_order": "ferromagnetic", "kind_of_order_is_decided_in_this_method": false}, "notes_on_the_results": {"notes": ["The remaining notes are on the crystal's structure and ground state.", "The lowest calculated mixture of competing phases rests on the fitted energy of W, with which that metal's compounds are usually off by 0.1 eV for each of its atoms, and seldom by over 0.3. Alloys and other metal-rich compounds of W are left out in r²SCAN+U, and one of them might lower the mixture.", "The magnetic order is undecided, since the lowest states are too close to rank with confidence.", "The gap depends on the order: in r²SCAN+U and on the same k-points, another state, with opposed spins and no net moment, has a gap that is 0.08 eV wider.", "The electrons with a U may settle in several states, and this is the lowest that a search found in this cell.", "A U works against bonds between atoms of Mo or W, and favours moments in their place: in our tests with r²SCAN, it removed the pairs of MoO₂'s measured structure, and took the real La₂Mo₂O₇ from 9 to 67 meV per atom above the hull. Here such atoms have moments and lie near enough to bond, so those moments, the structure and any gap may be false, and the crystal may seem more stable than it is."]}, "run_times": {"this_property": ["Our DFT code, r²SCAN+U single point with density of states (30 atoms, 108 k-points, 676-point k-mesh for the density of states, spin-polarised): 2.3 min on 16 vCPUs (AMD EPYC)."]}}